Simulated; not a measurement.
{"formula": "HfTi2Mo", "space_group": "Immm", "property": "Bader charges", "method": {"name": "r²SCAN, with Bader's analysis of the density", "program": "our DFT code", "known_error": "In our tests on over 100 crystals, our DFT code's and VASP's mean charges of an element differed by 0.01 e in the median, and by about 0.3 e at most, in perchlorates, where our DFT code's match a calculation with all the electrons."}, "notes": ["A Bader charge is not an oxidation state: in a salt it's usually smaller, and in an alloy it also counts how the atoms share the space.", "Our own script averages the atoms' charges, and gives any maximum of the density on a bond between two like atoms of a non-metal or metalloid to those atoms.", "Electrons between the atoms, as in an electride, count as an atom's unless the density has a maximum there.", "The values leave out spin–orbit coupling."], "values": {"mean_charges_e": {"Hf": 0.61, "Ti": 0.68, "Mo": -1.97}, "mean_basin_volumes_Å3": {"Hf": 18.4, "Ti": 13.9, "Mo": 25.6}}, "structure": {"cell": {"a": 3.247, "b": 4.717, "c": 9.368}, "sites": [["Hf", "2a", 0, 0, 0], ["Ti", "4j", 0.5, 0, 0.2804], ["Mo", "2c", 0.5, 0.5, 0]], "relaxed_in": "r²SCAN", "starting_structure": "a calculated one from the Alexandria database"}, "ground_state": {"method": "r²SCAN", "program": "our DFT code", "energy_above_hull_meV_per_atom": 19, "magnetic_order": "none"}, "run_times": {"this_property": ["Our DFT code, r²SCAN single point with Bader charges (4 atoms, 2,880 k-points): 40 s on 4 vCPUs (AMD EPYC)."]}}